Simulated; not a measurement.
{"formula": "MnPd2Ag", "space_group": "P4/mmm", "property": "magnetic moments under pressure", "method": {"name": "r²SCAN, from cells of slightly less and more volume with the shape and atoms relaxed, at 0 K", "program": "dft", "known_error": "In our tests of r²SCAN on three strongly magnetic metals, the net moment's fall with pressure was within 12% of the measured one in two of them, but three times too small in YFe₂, and in 29 crystals whose d ln m/d ln V was 1 or more, another meta-GGA found no magnetic order in half, and typically differed by a factor of two in the rest."}, "notes": ["The remaining notes are on the crystal's structure and ground state.", "r²SCAN can give a metal moments that are too large, or that the real one lacks, and can choose the wrong order."], "values": {"log_moment_slope_with_log_volume": 0.35, "hydrostatic_bulk_modulus_GPa": 136}, "structure": {"cell": {"a": 2.916, "c": 7.256}, "sites": [["Mn", "1a", 0, 0, 0], ["Pd", "2h", 0.5, 0.5, 0.2316], ["Ag", "1b", 0, 0, 0.5]], "relaxed_in": "r²SCAN", "starting_structure": "a calculated one from the Alexandria database"}, "ground_state": {"method": "r²SCAN", "program": "dft", "energy_above_hull_meV_per_atom": 7, "magnetic_order": "antiferromagnetic"}, "notes_on_the_results": {"notes": ["With 2% less and more volume (steps of 0.02 in ln V), and the shape and atoms relaxed, in the same magnetic order, the pressure changes by +2.87 and −2.58 GPa, which is a bulk modulus of 136 GPa. Each 1% of volume changes a by 0.39% and c by 0.23%.", "The integral of the spin density's size, which is 1.12 μB per atom, changes by −0.71% when squeezed and by +0.68% when stretched, so d ln m/d ln V is 0.35."]}, "run_times": {"this_property": ["r²SCAN relaxation in a fixed cell, 7 runs (8 atoms, 800 k-points, spin-polarised): from 11 s to 25 s (both of those: 1 step) on 16 vCPUs (Intel Xeon), summing to 1.9 min."]}}